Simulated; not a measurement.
{"formula": "Ba6ZrS8", "space_group": "Fm-3m", "property": "effective masses", "method": {"name": "r²SCAN+rVV10 without spin–orbit coupling or phonons, as the bare bands' conductivity masses, averaged over each edge's carriers at 300 K", "program": "The DFT code and BoltzTraP2 26.3.1", "known_error": "In our tests against HSE06 with spin–orbit coupling, r²SCAN's mean masses were 8% off for the electrons of 12 semiconductors and 13% off for the holes of nine, which were mostly too light."}, "notes": ["The distance to the next band is the least at one k-point, among the states within 0.1 eV of the edge.", "Spin–orbit coupling splits a degenerate valence top, and in our tests on nine cubic crystals made the holes' density-of-states mass 1.8 times lighter.", "The remaining notes are on the crystal's structure and ground state.", "The gap in r²SCAN+rVV10 is typically 20 to 30% too narrow, by our tests."], "values": {"electron_mass_mₑ": 0.73, "electron_density_of_states_mass_mₑ": 1.6, "effective_density_of_conduction_states_at_300_K_per_cm3": 4.9e+19, "conduction_bottom_at": "Γ", "distance_to_the_next_conduction_band_eV": 0.0, "hole_mass_mₑ": 1.4, "hole_density_of_states_mass_mₑ": 5.2, "effective_density_of_valence_states_at_300_K_per_cm3": 3e+20, "valence_top_at": "Γ", "distance_to_the_next_valence_band_eV": 0.0}, "structure": {"cell": {"a": 12.519}, "sites": [["Ba", "24d", 0, 0.25, 0.25], ["Zr", "4a", 0, 0, 0], ["S", "8c", 0.25, 0.25, 0.25], ["S", "24e", 0.2103, 0, 0]], "relaxed_in": "r²SCAN+rVV10", "starting_structure": "a calculated one, made by putting other elements into a structure from the Materials Project or the Crystallography Open Database and relaxing it with the learned potential PET-OMat"}, "ground_state": {"method": "r²SCAN+rVV10", "program": "dft", "energy_above_hull_meV_per_atom": 46, "magnetic_order": "none"}, "notes_on_the_results": {"notes": ["Three bands meet at the conduction bottom.", "Three bands meet at the valence top."]}, "run_times": {"this_property": ["r²SCAN+rVV10 single point with band energies (15 atoms, 3×3×3 k-mesh, bands at 10 k-points): 11 s on 4 vCPUs (AMD EPYC).", "r²SCAN+rVV10 single point with band energies, 5 runs (15 atoms, 3×3×3 k-mesh): from 11 s (bands at 67 k-points) to 30 s (bands at 320 k-points) on 16 vCPUs (AMD EPYC), summing to 97 s.", "BoltzTraP2, band interpolation and Boltzmann transport (15 atoms, 12 bands, 292 irreducible k-points): 9 s on 4 vCPUs (Intel Xeon).", "Together these used 27 vCPU-minutes."]}}